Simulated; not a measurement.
{"formula": "MgNiF5", "space_group": "P2_1/c", "property": "band gap", "method": {"name": "HSE06, without phonons or spin–orbit coupling", "program": "dft", "known_error": "In our tests on 44 magnetic insulators of 3d metals, HSE06 missed the measured gap, mostly an edge of absorption, by 0.7 eV on average, and was usually too wide."}, "notes": ["HSE06's band edges were sought on its k-mesh, at points where the ground state's bands lie at or near their edges, and where its own levels pointed to a narrower gap. So a place that symmetry doesn't fix is usually taken from those bands, and is only rough.", "Excitations within a partly filled d shell can absorb light far below this gap.", "Coordinates of k are in the reciprocal axes of the conventional cell.", "The remaining notes are on the crystal's structure and ground state.", "r²SCAN+U can choose the wrong magnetic order, or give one to a crystal that really has none."], "structure": {"cell": {"a": 4.872, "b": 9.286, "c": 7.429, "beta": 110.76}, "sites": [["Mg", "4e", 0.0326, 0.0141, 0.2338], ["Ni", "4e", 0.383, 0.2427, 0.625], ["F", "4e", 0.0711, 0.1243, 0.599], ["F", "4e", 0.1407, 0.1093, 1.0094], ["F", "4e", 0.3034, 0.6436, 0.3444], ["F", "4e", 0.3353, 0.1686, 0.3623], ["F", "4e", 0.3855, 0.5997, 0.7556]], "relaxed_in": "r²SCAN+U (U = 2.4 eV on Ni)", "starting_structure": "a calculated one from the Materials Project"}, "values": {"band_gap_eV": 3.52, "gap_type": "indirect", "valence_top_at": "near k = (0.26, 0.33, −0.52)", "conduction_bottom_at": "zone-boundary point k = (0.5, 0, 0)", "least_direct_gap_eV": 3.56, "least_direct_gap_at": "zone-boundary point k = (0.5, 0, −0.5)", "sizes_of_the_largest_moments_within_atomic_spheres_μB": {"Ni": 0.86}}, "ground_state": {"method": "r²SCAN+U", "program": "dft", "energy_above_hull_meV_per_atom": 44, "band_gap_eV": 1.65, "magnetic_order": "antiferromagnetic"}, "run_times": {"this_property": ["HSE06 single point with band energies (28 atoms, 24 k-points, bands at 5 k-points, spin-polarised): 1.7 min on 16 vCPUs (AMD EPYC)."]}}